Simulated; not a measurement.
{"formula": "Sr2Pd5Zn5", "space_group": "Pmmm", "property": "electric field gradients and quadrupole couplings", "method": {"name": "r²SCAN", "program": "our DFT code", "known_error": "In our tests on 74 crystals, 83 quadrupole couplings of various elements lay typically 10% from the measured ones, and within 25% four times in five, though small ones can be far off."}, "notes": ["The gradients are for atoms at rest. Vzz is the tensor's principal value of largest size. A coupling is the size of eQVzz/h, for the isotope's tabulated quadrupole moment Q (Stone, IAEA, INDC(NDS)-0833, 2021). A site's number counts its element's sites in the structure's order."], "caution": "Some of these results are doubtful; see the notes after them.", "values": {"sites": {"Sr1": {"Vzz_1e21_V_per_m2": 12.1, "asymmetry": 0.03, "isotope": "87Sr", "quadrupole_coupling_size_MHz": 89.4, "highest_NQR_line_MHz": 14.9}, "Sr2": {"Vzz_1e21_V_per_m2": 9.45, "asymmetry": 0.02, "isotope": "87Sr", "quadrupole_coupling_size_MHz": 69.7, "highest_NQR_line_MHz": 11.6}, "Pd1": {"Vzz_1e21_V_per_m2": 7.91, "asymmetry": 0.65, "isotope": "105Pd", "quadrupole_coupling_size_MHz": 126, "highest_NQR_line_MHz": 35.4}, "Pd2": {"Vzz_1e21_V_per_m2": 3.41, "asymmetry": 0.45, "isotope": "105Pd", "quadrupole_coupling_size_MHz": 54.4, "highest_NQR_line_MHz": 15.8}, "Pd3": {"Vzz_1e21_V_per_m2": -0.92, "asymmetry": 0.42, "isotope": "105Pd", "quadrupole_coupling_size_MHz": 14.6, "highest_NQR_line_MHz": 4.25}, "Zn1": {"Vzz_1e21_V_per_m2": 7.06, "asymmetry": 0.43, "Vzz_axis": "along b", "isotope": "67Zn", "quadrupole_coupling_size_MHz": 20.8, "highest_NQR_line_MHz": 6.04}, "Zn2": {"Vzz_1e21_V_per_m2": 7.43, "asymmetry": 0.2, "Vzz_axis": "at 85° to its shortest bond (to Pd)", "isotope": "67Zn", "quadrupole_coupling_size_MHz": 21.9, "highest_NQR_line_MHz": 6.53}}}, "structure": {"cell": {"a": 4.196, "b": 5.424, "c": 9.637}, "sites": [["Sr", "1a", 0, 0, 0], ["Sr", "1g", 0, 0.5, 0.5], ["Pd", "1d", 0.5, 0, 0.5], ["Pd", "2q", 0, 0, 0.3152], ["Pd", "2r", 0, 0.5, 0.1661], ["Zn", "1f", 0.5, 0.5, 0], ["Zn", "4v", 0.5, 0.25, 0.2541]], "relaxed_in": "r²SCAN", "starting_structure": "a calculated one from the Alexandria database"}, "ground_state": {"method": "r²SCAN", "program": "our DFT code", "energy_above_hull_meV_per_atom": 27, "magnetic_order": "none"}, "notes_on_the_results": {"notes": ["The gradient at Pd1, Pd2 and Pd3 is what is left of large parts that cancel. In our repeats of gradients over 0.3 × 10²¹ V/m² that passed our other checks, our DFT code's and VASP's sizes differed by over a quarter at 3 of 36 sites of Pd and 12 of 55 of Pt.", "At Sr1, Sr2, Pd1, Pd2 and Pd3, a coarser mesh of k-points may change the gradient by up to a quarter, or by 0.04 × 10²¹ V/m² where it is small."]}, "run_times": {"this_property": ["Our DFT code, r²SCAN single point with electric field gradients (12 atoms, 880 k-points): 23 s on 16 vCPUs (AMD EPYC).", "Our DFT code, r²SCAN single point with electric field gradients (12 atoms, 392 k-points): 37 s on 4 vCPUs (AMD EPYC).", "Together these used 8.6 vCPU-minutes."]}}